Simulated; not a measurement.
{"formula": "NaH3Se2O6", "space_group": "P2_1/c", "property": "Bader charges", "method": {"name": "r²SCAN, with Bader's analysis of the density", "program": "our DFT code", "known_error": "In our tests on over 100 crystals, our DFT code's and VASP's mean charges of an element differed by 0.01 e in the median, and by about 0.3 e at most, in perchlorates, where our DFT code's match a calculation with all the electrons."}, "notes": ["A Bader charge is not an oxidation state: in a salt it's usually smaller, and in an alloy it also counts how the atoms share the space.", "Our own script averages the atoms' charges, and gives any maximum of the density on a bond between two like atoms of a non-metal or metalloid to those atoms.", "The remaining notes are on the crystal's structure and ground state.", "The gap in r²SCAN is typically 20 to 30% too narrow, by our tests."], "values": {"mean_charges_e": {"Na": 0.9, "H": 0.65, "Se": 2.09, "O": -1.17}, "mean_basin_volumes_Å3": {"Na": 8.5, "H": 1.3, "Se": 15.3, "O": 16.7}}, "structure": {"cell": {"a": 5.804, "b": 4.853, "c": 11.564, "beta": 118.19}, "sites": [["Na", "2a", 0, 0, 0], ["H", "2b", 0.5, 0, 0], ["H", "4e", 0.2774, 0.0424, 0.6653], ["Se", "4e", 0.3274, 0.6195, 0.832], ["O", "4e", 0.1463, 0.7089, 0.1936], ["O", "4e", 0.332, 0.6741, 0.4531], ["O", "4e", 0.3519, 0.2099, 0.6415]], "relaxed_in": "r²SCAN", "starting_structure": "a calculated one from the Materials Cloud three-dimensional crystals database, as copied in the data set Massive Atomic Diversity"}, "ground_state": {"method": "r²SCAN", "program": "our DFT code", "energy_above_hull_meV_per_atom": 0, "magnetic_order": "none"}, "run_times": {"this_property": ["Our DFT code, r²SCAN single point with Bader charges (24 atoms, 128 k-points): 11 s on 16 vCPUs (AMD EPYC)."]}}